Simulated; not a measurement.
{"formula": "W2Fe3Al2", "space_group": "R3m", "property": "relaxed structure and formation energy", "method": {"name": "r²SCAN", "program": "dft", "known_error": "On alloys and other crystals with few anions or none in our tests, it missed measured formation enthalpies by 0.05 eV per atom and volumes by 1.5% on average. Its competing phases and elements may have used any of our builds. Put on one zero, their energies agreed within 0.13 meV per atom in nine of ten, but about one magnetic run in fifty ended in another state."}, "notes": ["A learned potential took the relaxation's first steps, and DFT finished it. No distortion of lower symmetry was looked for, except any that an order of spins or orbitals brings, so the crystal may be unstable against one.", "The values with spin–orbit coupling rest on a further run, with no atom moved. All the others leave it out.", "The hull is built from a list of measured and predicted phases of these elements, in the same method. Most of those were relaxed by a learned potential and then loosely by DFT, which in a few left the potential's cell as it was.", "In our tests the cohesive energies of 22 transition metals missed by 0.4 eV per atom on average, and a compound carries its elements' errors in proportion.", "A label such as W1 counts that element's sites, in the structure's order.", "The formation energy is relative to bcc W, ferromagnetic bcc Fe and fcc Al.", "Our list of phases has no other structure of this formula, so none was compared.", "r²SCAN puts the magnetic metals Cr, Fe and Co too low in energy beside many of their compounds, so one that has been made can seem unstable, most of all where that element is among its competing phases. In our tests, the formation energies of CoSb, Co₂P, Zr₂Co, HfCo₂, FeGe, FeSi and Cr₃Si lay about 0.1 to 0.2 eV per atom above measured ones, but those of Pt's alloys with Cr or Fe (CrPt₃, FePt, FePt₃ and Fe₃Pt) lay about as far below.", "Its two gaps alone don't show whether spin–orbit coupling has inverted the bands.", "In an intermetallic compound, boride, carbide or silicide of a transition metal, the gap in r²SCAN can be too wide as well as too narrow.", "With spin–orbit coupling a gap in r²SCAN is usually too narrow, unless the bands are inverted, so it needn't be nearer the real one than the gap without."], "caution": "Some of these results are doubtful; see the notes after them.", "values": {"formation_energy_eV_per_atom": 0.032, "energy_above_hull_meV_per_atom": 201, "cohesive_energy_eV_per_atom": 5.27, "band_gap_eV": 0.21, "gap_is_direct": false, "least_direct_gap_eV": 0.22, "density_g_per_cm3": 10.52, "volume_Å3_per_atom": 13.28, "magnetic_order": "none", "formation_energy_with_spin_orbit_eV_per_atom": 0.042, "band_gap_with_spin_orbit_eV": 0.08, "least_direct_gap_with_spin_orbit_eV": 0.08, "dimensions_of_bonding": 3, "is_polar": true, "nearest_neighbours_Å": {"W–Fe": 2.42, "Fe–Al": 2.43}, "neighbours": {"W1": "5 Fe (1 at 2.42, 3 at 2.52 and 1 at 2.53 Å) and 6 Al (3 at 2.77 and 3 at 2.83 Å)", "W2": "7 Fe (3 at 2.44, 1 at 2.49 and 3 at 2.50 Å) and 6 Al (3 at 2.85 and 3 at 2.97 Å)", "Fe1": "4 W (1 at 2.42 and 3 at 2.44 Å), 4 Al (3 at 2.52 and 1 at 2.53 Å) and 3 Fe at 2.83 Å", "Fe2": "4 Al at 2.43 Å, 4 W (1 at 2.49 and 3 at 2.52 Å) and 3 Fe at 2.83 Å", "Fe3": "4 W (3 at 2.50 and 1 at 2.53 Å), 4 Al (3 at 2.52 and 1 at 2.53 Å) and 6 Fe at 2.83 Å", "Al1": "7 Fe (3 at 2.43, 3 at 2.52 and 1 at 2.53 Å) and 6 W (3 at 2.83 and 3 at 2.97 Å)", "Al2": "5 Fe (1 at 2.43, 3 at 2.52 and 1 at 2.53 Å) and 6 W (3 at 2.77 and 3 at 2.85 Å)"}, "shortest_distances_of_other_pairs_Å": {"Al–Al": 3.88, "W–W": 3.9}, "lowest_mixture_of_other_formulas": [{"formula": "Fe2Al", "space_group": "P-3m1", "share_of_atoms": 0.643, "formation_energy_eV_per_atom": -0.227, "structure_is_from": "Alexandria"}, {"formula": "W3Al", "space_group": "Pm-3n", "share_of_atoms": 0.286, "formation_energy_eV_per_atom": -0.082, "structure_is_by_analogy": true}, {"formula": "W", "share_of_atoms": 0.071}], "energy_above_that_mixture_meV_per_atom": 201}, "structure": {"cell": {"a": 4.05, "c": 19.638}, "sites": [["W", "3a", 0, 0, 0], ["W", "3a", 0, 0, 0.4923], ["Fe", "3a", 0, 0, 0.1231], ["Fe", "3a", 0, 0, 0.619], ["Fe", "3a", 0, 0, 0.8711], ["Al", "3a", 0, 0, 0.2518], ["Al", "3a", 0, 0, 0.7425]], "relaxed_in": "r²SCAN", "before_relaxation": {"source": "a calculated one from the Open Quantum Materials Database", "space_group": "R3m", "cell": {"a": 4.067, "c": 19.723}, "sites": [["W", "3a", 0, 0, 0], ["W", "3a", 0, 0, 0.4919], ["Fe", "3a", 0, 0, 0.1228], ["Fe", "3a", 0, 0, 0.6191], ["Fe", "3a", 0, 0, 0.8712], ["Al", "3a", 0, 0, 0.2522], ["Al", "3a", 0, 0, 0.7422]]}}, "notes_on_the_results": {"notes": ["With a gap as narrow as this crystal's, r²SCAN can put the wrong valley lowest, as it does in Ge.", "No moments survive from a start with parallel spins.", "The band gap is indirect, from a point near k = (0.1, 0.43, 0.67) to the zone-boundary point k = (0, 0.5, 1). At their nearest, the two edges' k-points lie 0.19 Å⁻¹ apart. The least direct gap lies at the zone-boundary point k = (0, 0.5, 1). Here k is in the reciprocal axes of the conventional cell."]}, "run_times": {"relaxation_and_ground_state": ["The learned potential PET-OMat, first guess at the structure, which DFT may not use (7 atoms): 8 s on 4 vCPUs (Intel Xeon).", "r²SCAN single point, 4 runs (7 atoms): from 5 s (108 k-points) to 10 s (108 k-points, spin-polarised) on 4 vCPUs, summing to 30 s.", "r²SCAN relaxation (7 atoms, 196 k-points, 6 steps): 9 s on 4 vCPUs (AMD EPYC).", "r²SCAN single point with band energies, 2 runs (7 atoms, 256 k-points): 12 s (bands at 48 k-points) and 20 s (bands at 150 k-points) on 4 vCPUs.", "r²SCAN+SOC single point with band energies (7 atoms, 108 k-points, bands at 11 k-points): 11 s on 4 vCPUs (AMD EPYC).", "r²SCAN+SOC single point with band energies (7 atoms, 108 k-points, with a search for the band edges over many further k-points): 12 s on 16 vCPUs (AMD EPYC).", "Together these used 9.2 vCPU-minutes."]}}